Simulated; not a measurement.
{"formula": "Ba2IrPtGe", "space_group": "P4/nmm", "property": "electric field gradients and quadrupole couplings", "method": {"name": "r²SCAN", "program": "dft", "known_error": "These runs use's own PAW data, which differ from the ground state's."}, "notes": ["The gradients are for atoms at rest. Vzz is the tensor's principal value of largest size. A coupling is the size of eQVzz/h, for the isotope's tabulated quadrupole moment Q (Stone, IAEA, INDC(NDS)-0833, 2021). A site's number counts its element's sites in the structure's order.", "Spin–orbit coupling is left out, which can move the gradients at and beside Ir and Pt. In our tests it moved some heavy elements' by next to nothing, and Bi's in Bi₂Se₃ by over half.", "We haven't compared a gradient at Pt with measurement, so the known error doesn't cover it."], "caution": "Some of these results are doubtful; see the notes after them.", "structure": {"origin_choice": 2, "cell": {"a": 4.336, "c": 15.285}, "sites": [["Ba", "2c", 0.25, 0.25, 0.1786], ["Ba", "2c", 0.25, 0.25, 0.5957], ["Ir", "2a", 0.75, 0.25, 0], ["Pt", "2c", 0.25, 0.25, 0.3823], ["Ge", "2c", 0.25, 0.25, 0.9181]], "relaxed_in": "r²SCAN", "starting_structure": "a calculated one from the Alexandria database"}, "values": {"sites": {"Ba1": {"Vzz_1e21_V_per_m2": -9.99, "asymmetry": 0.0, "isotope": "137Ba", "quadrupole_coupling_size_MHz": 57.0, "highest_NQR_line_MHz": 28.5}, "Ba2": {"Vzz_1e21_V_per_m2": 8.23, "asymmetry": 0.0, "isotope": "137Ba", "quadrupole_coupling_size_MHz": 47.0, "highest_NQR_line_MHz": 23.5}, "Ir": {"Vzz_1e21_V_per_m2": 1.09, "asymmetry": 0.0, "Vzz_axis": "along c", "isotope": "191Ir", "quadrupole_coupling_size_MHz": 21.4, "highest_NQR_line_MHz": 10.7}, "Pt": {"Vzz_1e21_V_per_m2": 7.02, "asymmetry": 0.0}, "Ge": {"Vzz_1e21_V_per_m2": -1.69, "asymmetry": 0.0, "isotope": "73Ge", "quadrupole_coupling_size_MHz": 8.01, "highest_NQR_line_MHz": 1.33}}}, "ground_state": {"method": "r²SCAN", "program": "dft", "energy_above_hull_meV_per_atom": 28, "magnetic_order": "none"}, "notes_on_the_results": {"notes": ["By Löwdin's projections in the DFT code, Ir's d orbitals hold 8.08 electrons, and dxy + dx²−y² − (dxz + dyz)/2 − dz² is −0.26, with z along the axis of Vzz. These counts move charge from anions to cations, so they compare only between sites with like neighbours, and to about 0.03 electron. A positive imbalance makes Vzz more positive, but uneven p orbitals, which aren't counted, often outweigh it.", "The gradient at Pt is what is left of large parts that cancel.", "The gradient at Ir is less sure than the known error says.", "At Ba1, Ba2, Pt and Ge, a coarser mesh of k-points may change the gradient by up to a quarter, or by 0.04 × 10²¹ V/m² where it is small."]}, "run_times": {"this_property": ["r²SCAN single point with electric field gradients (10 atoms, 1,452 k-points): 95 s on 4 vCPUs (Intel Xeon).", "r²SCAN single point with electric field gradients on a coarser k-mesh as a check (10 atoms, 726 k-points): 77 s on 4 vCPUs (Intel Xeon).", "r²SCAN single point (10 atoms, 324 k-points): 31 s on 4 vCPUs (AMD EPYC).", "Together these used 14 vCPU-minutes."]}}